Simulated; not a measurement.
{"formula": "Nb3V3Sb2", "space_group": "R32", "property": "optical response and colour of a metal", "method": {"name": "r²SCAN", "program": "dft", "known_error": "In our tests on 21 metals, its reflectance near 633 nm missed the measured one by 4 percentage points in the median, but by 19 to 28 in copper, TiN and AuAl₂, and in an earlier test by 38 in VN."}, "notes": ["The spectrum is that of independent particles, without local fields or spin–orbit coupling. The free electrons' damping isn't calculated, but taken as 0.1 eV. The transitions between bands are smeared by 0.1 eV, and their lifetimes, which would smooth peaks and dips, are left out.", "A reflectance is a flat surface's at normal incidence, and the colour is that of its mirror reflection in daylight. They and ε are means over polarisations. The film is free-standing and has that mean ε, and the sunlight is AM1.5G. The sphere is far smaller than the wavelength, and a value for a range is a mean over photon energy.", "The lowest plasmon is taken as the first energy at which ε₁ rises through zero with an ε₂ under 2, or under 5 if that zero is sharp. The strongest peak of energy loss can lie far higher. Over 8 eV ε₁ often grazes zero, so the plasmon can be many eV wide, and another zero could have counted. Its energy hasn't been tested against measurement."], "values": {"unscreened_plasma_energy_of_free_electrons_eV": 1.86, "polarisation_of_plasmon_and_onset": "none, as they are those of the mean ε", "lowest_plasmon_eV": 20.03, "interband_onset_eV": null, "reflectance_percent": {"450 nm": 57, "550 nm": 58, "633 nm": 60, "650 nm": 61}, "permittivity_at_633_nm": {"ε1": -0.15, "ε2": 31}, "interband_ε2": {"0.5 eV": 83, "0.75 eV": 56, "1 eV": 42, "1.25 eV": 46, "1.5 eV": 37, "2 eV": 30, "3 eV": 18, "5 eV": 8.6}, "plasmonic_quality_−ε1/ε2_at_633_nm": 0.0, "colour_CIELAB": {"L*": 81, "a*": 0, "b*": 2, "C*": 2}, "sunlight_absorbed_by_an_opaque_piece_percent": 39, "daylight_through_a_10_nm_film_percent": 16, "width_of_hyperbolic_range_eV": 0.0, "absorption_of_a_small_sphere_in_water_um2_per_um3": {"400 to 700 nm": 11, "700 to 1350 nm": 3.4}, "mean_interband_ε2_from_800_to_2500_nm": 49}, "structure": {"cell": {"a": 7.249, "c": 8.8}, "sites": [["Nb", "9d", 0.2465, 0, 0], ["V", "9e", 0.7426, 0, 0.5], ["Sb", "6c", 0, 0, 0.2608]], "relaxed_in": "r²SCAN", "starting_structure": "a calculated one from the Open Quantum Materials Database"}, "ground_state": {"method": "r²SCAN", "program": "dft", "energy_above_hull_meV_per_atom": 45, "magnetic_order": "none"}, "notes_on_the_results": {"notes": ["The free electrons' plasma energy is 1.86 eV (1.8 across c and 1.9 along c). The mean ε₁ first rises through zero at 0.39 eV, but with an ε₂ of 108 that is too damped to count as a plasmon. The lowest zero that is sharp, or has little loss, is the plasmon at 20.03 eV.", "The mean ε₂ of the transitions between bands is already over 1 at 0.3 eV, the lowest energy that is looked at, so no onset is given. A clear window, in which it stays under 1 just above the plasmon, is looked for only where the plasmon lies under 5 eV.", "At 633 nm, by axis, ε is 0.18 + 30i across c and −0.80 + 32i along c.", "The absorption of a small sphere of it in water has no strong, clear peak between 0.5 and 5 eV, but rises to 59 μm² per μm³ by 5 eV. The sphere's plasmon needs ε₁ near −3.5 and a small ε₂.", "From 2.12 eV to 2.28 eV, ε₁ is negative for one polarisation and positive for another, and that is the widest of several such stretches. But to count as hyperbolic it has to be larger in size than ε₂ in both, and no such range is 0.05 eV wide. Within that stretch it comes nearest at 2.14 eV, where ε is 0.29 + 27i across c and −0.29 + 28i along c."]}, "run_times": {"this_property": ["r²SCAN single point with independent-particle optics (8 atoms, 500 k-points, 127 bands, k·p interpolation between the k-points): 2.7 min on 4 vCPUs (AMD EPYC)."]}}